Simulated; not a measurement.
{"formula": "In2Te2Se", "space_group": "Cc", "property": "point defect", "of": {"defect": "Te on Se's site"}, "method": {"name": "HSE06 supercell at one k-point, with the atoms held where r²SCAN+rVV10 left them after a search in PBEsol, and corrected for its size", "program": "VASP 6.6.1, with our DFT code for the band gap and the permittivities, and pydefect 0.10.1 for the correction", "known_error": "This sort of defect wasn't checked systematically, but donors' levels deeper than 0.1 eV were 0.3 eV from measured ones on average, and anion vacancies' 0.5 eV."}, "notes": ["Charges from +2 to −2 were calculated, in a supercell of 50 atoms whose images lie 12.2 Å apart. There, at one mean-value k-point, away from Γ, VASP relaxed 18 defect structures with PBEsol, and then, with r²SCAN+rVV10, the best at each charge that the defect held. A relaxation stops, often at its first step in the second functional, once it is predicted to gain under 4 meV more in the first or 8 meV in the second, and that gain is counted. One that runs out of steps may have up to 50 meV left. The size correction (after Kumagai and Oba) uses a static permittivity of 10.8 to 15.1 by axis.", "An electron that might trap itself beside it wasn't sought. Only the nearest neighbours are listed, so longer bonds may be left out.", "The remaining notes are on the crystal's structure and ground state.", "The gap in r²SCAN+rVV10 is typically 20 to 30% too narrow, by our tests.", "With spin–orbit coupling a gap in r²SCAN+rVV10 is usually too narrow, so it needn't be nearer the real one than the gap without."], "caution": "Some of these results are doubtful; see the notes after them.", "structure": {"cell": {"a": 7.445, "b": 12.829, "c": 7.536, "beta": 109.44}, "sites": [["In", "4a", 0, 0.0895, 0], ["In", "4a", 0.046, 0.2575, 0.5094], ["Te", "4a", 0.1494, 0.2773, 0.9034], ["Te", "4a", 0.1939, 0.076, 0.3937], ["Se", "4a", 0.1397, 0.4185, 0.3629]], "relaxed_in": "r²SCAN+rVV10", "starting_structure": "a calculated one, made by putting other elements into a structure from the Materials Project or the Crystallography Open Database and relaxing it with the learned potential PET-OMat"}, "values": {"host_band_gap_eV": 1.69, "stable_charges": [1, 0], "transition_levels": [{"charges": "+1/0", "above_valence_band_eV": 0.05, "below_conduction_band_eV": 1.64}]}, "ground_state": {"method": "r²SCAN+rVV10", "program": "our DFT code", "energy_above_hull_meV_per_atom": 11, "magnetic_order": "none"}, "notes_on_the_results": {"notes": ["VASP then ran HSE06 on two of the defect's structures and on the perfect cell, with the atoms held. Those are the states that were stable in r²SCAN or might become so, and the hybrid hasn't tested any other charge. The valence-band top is the perfect cell's highest level, moved by r²SCAN's step from its k-point to the true top, and the gap of 1.7 eV is HSE06's by our DFT code. These values leave out spin–orbit coupling, which narrows the ground state's gap by 0.17 eV.", "As the Fermi level rises through the gap, the defect's charge goes from +1 to 0. (+1/0) lies 0.05 eV above the valence-band top and 1.64 eV below the conduction-band bottom. No negative state was found to be stable in the gap.", "Counting from the valence-band top, the study from r²SCAN+rVV10's energies, in the same gap, has no level in the gap.", "At a charge of 0, it has 2 In at 2.73 Å, where Se had 2 In at 2.54 Å. At a charge of +1, with one unpaired electron and 48% of the atoms' spin on one Te, it has 2 In at 2.77 Å, where Se had 2 In at 2.54 Å, and lies 0.3 Å off the site.", "The level (+1/0) lies so near the valence-band top that the charge +1 may not be stable."]}, "run_times": {"this_property": ["Our DFT code, r²SCAN single point, 2 runs (10 atoms): 18 s (3×3×3 k-mesh) and 29 s (5×5×5 k-mesh) on 4 vCPUs.", "Our DFT code, r²SCAN single point with band energies, 3 runs (10 atoms): from 8 s (3×3×3 k-mesh, bands at 5 k-points) to 52 s (3×3×3 k-mesh, bands at 76 k-points) on 4 vCPUs, summing to 79 s.", "Our DFT code, HSE06 single point with band energies (10 atoms, 60 k-points, bands at 3 k-points): 2.7 min on 32 vCPUs (Intel Xeon).", "Our DFT code, r²SCAN DFPT Γ-point phonons, permittivity and Born charges with their ground state (10 atoms, 84 k-points, 135-point k-mesh for the density and further k-points of its own for the field's response): 7.0 min on 4 vCPUs (AMD EPYC).", "pydefect, finite-size charge corrections, 18 runs: 2 to 3 s each on 4 vCPUs (AMD EPYC), summing to 49 s.", "Its runs, timed or not, include those on the perfect crystal, and the semilocal search for the defect's structures."]}}